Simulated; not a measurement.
{"formula": "LaAu5Zn", "space_group": "I-4m2", "property": "Mössbauer parameters", "of": {"nucleus": "197Au"}, "method": {"name": "r²SCAN", "program": "dft", "known_error": "Those of linear gold(I) were 11 to 38% too small, and those of square-planar gold(III) up to 1.9 mm/s off, most of all where the measured one is near zero."}, "notes": ["Spin–orbit coupling is left out, which can move the gradients at and beside Au. In our tests it moved some heavy elements' by next to nothing, and Bi's in Bi₂Se₃ by over half.", "The line was fitted to shifts from −1.47 to +2.45 mm/s, so one outside that range may be further off."], "caution": "Some of these results are doubtful; see the notes after them.", "values": {"sites": {"Au1": {"isomer_shift_mm_per_s": null, "quadrupole_splitting_mm_per_s": 0.16, "Vzz_1e21_V_per_m2": 1.49, "asymmetry": 0, "Vzz_axis": "along c (towards a neighbouring Zn)"}, "Au2": {"isomer_shift_mm_per_s": null, "quadrupole_splitting_mm_per_s": 1.63, "Vzz_1e21_V_per_m2": 14.1, "asymmetry": 0.76, "Vzz_axis": "at right angles to c (towards a neighbouring La)"}}}, "structure": {"cell": {"a": 7.16, "c": 5.345}, "sites": [["La", "2a", 0, 0, 0], ["Au", "2c", 0, 0.5, 0.25], ["Au", "8g", 0.3041, 0.3041, 0], ["Zn", "2d", 0, 0.5, 0.75]], "relaxed_in": "r²SCAN", "starting_structure": "a calculated one, made by putting other elements into a structure from the Materials Project or the Crystallography Open Database and relaxing it with the learned potential PET-OMat"}, "ground_state": {"method": "r²SCAN", "program": "dft", "energy_above_hull_meV_per_atom": 2, "magnetic_order": "none"}, "notes_on_the_results": {"notes": ["The parameters are for atoms at rest. Velocities are for the γ ray of 77.3 keV. The splitting has the sign of eQVzz, for the ground level's tabulated quadrupole moment Q of +547 mb (Stone, IAEA, INDC(NDS)-0833, 2021). A site's number counts its element's sites in the structure's order.", "At Au1 the isomer shift comes out as +0.20 mm/s.", "At Au1, a coarser mesh of k-points changes the quadrupole splitting by 0.01 mm/s.", "At Au2 the isomer shift comes out as +2.94 mm/s.", "By Löwdin's projections in the DFT code, Au1's d orbitals hold 9.76 electrons, and dxy + dx²−y² − (dxz + dyz)/2 − dz² is +0.01, with z along the axis of Vzz; Au2's d orbitals hold 9.71 electrons, and dxy + dx²−y² − (dxz + dyz)/2 − dz² is +0.03, with z along the axis of Vzz. These counts move charge from anions to cations, so they compare only between sites with like neighbours, and to about 0.03 electron. A positive imbalance makes Vzz more positive, but uneven p orbitals, which aren't counted, often outweigh it.", "The isomer shift is against a source in Pt, from the density at the nucleus by a straight line that is fitted to the measured shifts of 12 sites. It misses those by nearly a fifth of their range, so the shift isn't given as a value."]}, "run_times": {"this_property": ["r²SCAN single point with electric field gradients (7 atoms, 2,916 k-points): 2.8 min on 4 vCPUs (Intel Xeon).", "r²SCAN single point with electric field gradients on a coarser k-mesh as a check (7 atoms, 1,372 k-points): 95 s on 4 vCPUs (Intel Xeon).", "r²SCAN single point (7 atoms, 9×9×9 k-mesh): 34 s on 4 vCPUs (AMD EPYC).", "Together these used 20 vCPU-minutes."]}}